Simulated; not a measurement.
{"formula": "Ga2Po5", "space_group": "I4/m", "property": "refractive index and optical absorption", "method": {"name": "r²SCAN+rVV10 by independent particles, moved to HSE06's gap, without excitons, local fields, phonons or spin–orbit coupling", "program": "dft", "known_error": "In our test on PbTe, whose gap spin–orbit coupling nearly closes, this method falsely made it a solar cell of 28% efficiency."}, "notes": ["If p, d or f levels of Po form a band edge, spin–orbit coupling mixes them, which can shrink the spread between polarisations.", "The onsets share the error of HSE06's gap. We have no test against measurement on compounds of Po or At, and in our tests on 56 of Tl, Pb or Bi, HSE06 without spin–orbit coupling missed the measured gap by 0.5 eV on average, and was usually too wide.", "Coordinates of k are in the reciprocal axes of the conventional cell.", "The remaining notes are on the crystal's structure and ground state.", "Nearly all the compounds of Po from which the hull is built are copies of like elements' compounds, so a missing competing phase is likelier than usual.", "The ground state's two gaps alone don't show whether spin–orbit coupling has inverted the bands.", "Without spin–orbit coupling, the gap in r²SCAN+rVV10 of a compound of Pb, Bi or Po can be far wider than the real one, as it is in PbTe and Bi₂Te₃.", "With spin–orbit coupling a gap in r²SCAN+rVV10 is usually too narrow, unless the bands are inverted, so it needn't be nearer the real one than the gap without."], "caution": "Some of these results are doubtful; see the notes after them.", "values": {"refractive_index_at_long_wavelengths": 4.19, "electronic_permittivity": 17.6, "refractive_index_at_589_nm": 5.59, "refractive_index_at_589_nm_by_polarisation": {"across c": 6.09, "along c": 4.65}, "birefringence_at_long_wavelengths": 0.879, "birefringence_at_589_nm": 1.436, "abbe_number": null, "onset_of_direct_absorption_at_1_per_μm_eV": 1.05, "onset_above_band_gap_eV": 0.03, "onset_of_direct_absorption_at_10_per_μm_eV": 1.59, "direct_absorption_at_589_nm_per_μm": 62, "efficiency_of_an_ideal_solar_cell_0.5_μm_thick_by_direct_absorption_percent": 30.0}, "structure": {"cell": {"a": 8.229, "c": 7.032}, "sites": [["Ga", "4d", 0, 0.5, 0.25], ["Po", "2a", 0, 0, 0], ["Po", "8h", 0.1958, 0.3343, 0]], "relaxed_in": "r²SCAN+rVV10", "starting_structure": "a guess, made by putting other elements into another crystal's structure, with its cell estimated from like compounds, by learned potentials and a fit to DFT's volumes"}, "ground_state": {"method": "r²SCAN+rVV10", "program": "dft", "energy_above_hull_meV_per_atom": 0, "magnetic_order": "none"}, "notes_on_the_results": {"notes": ["Spin–orbit coupling takes much of HSE06's gap, so this spectrum, which lacks it, may be far from the real one.", "Every transition is moved up by 0.24 eV, which makes the least direct gap 1.01 eV, as in HSE06. That is also its band gap.", "The transition across r²SCAN+rVV10's least direct gap, at a point near k = (0.5, 0.5, 0.26), is allowed: its Kane energy 2|p|²/m is 1.74 eV, as a mean over polarisations (2.6 across c and 0.00 along c).", "Some polarisation reaches 1 per μm at 1.03 eV, and at 1.41 eV all of them do, a spread of 0.38 eV. By axis, it is first reached at 1.03 eV across c and 1.41 eV along c.", "Up to 8 eV, the mean ε₂, smoothed by 0.1 eV, has peaks of 30 at 2.2 eV and 8.0 at 5.3 eV.", "Light of 589 nm lies above the direct gap, so the index there is the real part of a complex one, which we haven't tested and which can change fast with the wavelength. The mean index doesn't rise from 656 nm to 486, where it is 5.84 and 4.35, so it has no Abbe number.", "Sunlight (AM1.5G) offers 47.4 mA/cm² above the band gap of 1.01 eV, of which a film 500 nm thick on a mirror, with no reflection at its front, absorbs 45.1. With only the radiative loss of a perfect absorber with that gap, a film's efficiency would be 30.0%.", "Spin–orbit coupling, which is left out, narrows the least direct gap by 0.39 eV, and may move the onsets by as much. A solar cell's efficiency could be far from this one.", "Spin–orbit coupling may invert these bands, which would make this spectrum's edge false."]}, "run_times": {"this_property": ["HSE06 single point with band energies (7 atoms, 4×4×4 k-mesh, bands at 5 k-points): 28 s on 16 vCPUs (AMD EPYC).", "r²SCAN+rVV10 single point with independent-particle optics, 2 runs (7 atoms, 144 k-points): 25 s (1 k-point for the optics, 13 empty bands) and 9.7 min (42 empty bands, k·p interpolation between the k-points) on 4 vCPUs (Intel Xeon).", "Together these used 48 vCPU-minutes."]}}